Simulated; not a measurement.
{"formula": "Pd2ZnBi", "space_group": "P4/mmm", "property": "plasma frequency and Fermi velocity", "method": {"name": "r²SCAN", "program": "The DFT code and BoltzTraP2 26.3.1", "known_error": "In our tests on 28 metals, its plasma frequencies missed the measured ones by 13% in the median and were mostly too high, most of all in the magnets Fe and FeSn, at 1.7 and 2.6 times the measured."}, "notes": ["BoltzTraP2 interpolated the bands from 660 irreducible k-points. The sums over the Fermi surface are at 300 K, without spin–orbit coupling. The plasma frequency is Drude's, unscreened. All electrons are taken to have one mean free path λ, which isn't calculated. Correlations that make electrons heavier are left out."], "values": {"plasma_frequency_eV": 5.94, "rms_fermi_velocity_1e5_m_per_s": 8.22, "resistivity_times_mean_free_path_1e-16_ohm_m2": 12.3, "lowest_plasma_frequency_eV": 5.07, "highest_plasma_frequency_eV": 6.33, "resistivity_times_mean_free_path_along_best_axis_1e-16_ohm_m2": 11.0, "resistivity_times_mean_free_path_along_worst_axis_1e-16_ohm_m2": 16.2}, "structure": {"cell": {"a": 3.179, "c": 6.975}, "sites": [["Pd", "2g", 0, 0, 0.2023], ["Zn", "1c", 0.5, 0.5, 0], ["Bi", "1d", 0.5, 0.5, 0.5]], "relaxed_in": "r²SCAN", "starting_structure": "a calculated one from the Alexandria database"}, "ground_state": {"method": "r²SCAN", "program": "dft", "energy_above_hull_meV_per_atom": 134, "magnetic_order": "none"}, "notes_on_the_results": {"notes": ["The plasma frequency is 6.33 eV in the ab plane and 5.07 along c, with a root mean square of 5.94. On their own k-mesh, these sums have 0.35 states per eV and atom at the Fermi level.", "The resistivity times λ is 11.0 × 10⁻¹⁶ Ω m² in the ab plane and 16.2 along c, with a harmonic mean of 12.3."]}, "run_times": {"this_property": ["r²SCAN single point with band energies, 5 runs (4 atoms, 576 k-points): from 19 s (bands at 115 k-points) to 27 s (bands at 320 k-points) on 4 vCPUs (Intel Xeon), summing to 2.0 min.", "BoltzTraP2, band interpolation and Boltzmann transport, 3 runs (4 atoms, 3 bands): from 8 s (115 irreducible k-points) to 9 s (660 irreducible k-points) on 4 vCPUs (Intel Xeon), summing to 26 s.", "Together these used 9.7 vCPU-minutes."]}}